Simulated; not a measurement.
{"formula": "La4AgZn", "space_group": "P4/mmm", "property": "plasma frequency and Fermi velocity", "method": {"name": "r²SCAN", "program": "The DFT code and BoltzTraP2 26.3.1", "known_error": "In our tests on 28 metals, its plasma frequencies missed the measured ones by 13% in the median and were mostly too high, most of all in the magnets Fe and FeSn, at 1.7 and 2.6 times the measured."}, "notes": ["BoltzTraP2 interpolated the bands from 126 irreducible k-points. The sums over the Fermi surface are at 300 K, without spin–orbit coupling. The plasma frequency is Drude's, unscreened. All electrons are taken to have one mean free path λ, which isn't calculated. Correlations that make electrons heavier are left out.", "These are the figures of the magnetic order that is given, and can change much with that order.", "The remaining notes are on the crystal's structure and ground state.", "r²SCAN can give a metal moments that are too large, or that the real one lacks, and can choose the wrong order."], "values": {"plasma_frequency_eV": 3.65, "rms_fermi_velocity_1e5_m_per_s": 4.37, "resistivity_times_mean_free_path_1e-16_ohm_m2": 17.1, "lowest_plasma_frequency_eV": 2.84, "highest_plasma_frequency_eV": 3.99, "resistivity_times_mean_free_path_along_best_axis_1e-16_ohm_m2": 14.2, "resistivity_times_mean_free_path_along_worst_axis_1e-16_ohm_m2": 29.4, "spin_polarisation_of_current_percent": -3}, "structure": {"cell": {"a": 3.831, "c": 12.644}, "sites": [["La", "2g", 0, 0, 0.3614], ["La", "2h", 0.5, 0.5, 0.148], ["Ag", "1a", 0, 0, 0], ["Zn", "1d", 0.5, 0.5, 0.5]], "relaxed_in": "r²SCAN", "starting_structure": "a calculated one from the Alexandria database"}, "ground_state": {"method": "r²SCAN", "program": "dft", "energy_above_hull_meV_per_atom": 2, "magnetic_order": "ferromagnetic", "kind_of_order_is_decided_in_this_method": false}, "notes_on_the_results": {"notes": ["The plasma frequency is 3.99 eV in the ab plane and 2.84 along c, with a root mean square of 3.65.", "The resistivity times λ is 14.2 × 10⁻¹⁶ Ω m² in the ab plane and 29.4 along c, with a harmonic mean of 17.1.", "The mean plasma frequency is 2.55 eV for the majority spin and 2.61 eV for the minority spin, which add in squares. In these sums the two spins have 0.39 and 0.44 states per eV and atom, with root-mean-square velocities of 4.46 and 4.30 × 10⁵ m/s. With one relaxation time, the current's spin polarisation is 3%, in favour of the minority spin."]}, "run_times": {"this_property": ["r²SCAN single point with band energies, 3 runs (6 atoms, 484 k-points, spin-polarised): from 13 s (bands at 56 k-points) to 29 s (bands at 320 k-points) on 16 vCPUs (AMD EPYC), summing to 58 s.", "BoltzTraP2, band interpolation and Boltzmann transport, 2 runs (6 atoms): 5 s (10 bands, 56 irreducible k-points) and 6 s (11 bands, 126 irreducible k-points) on 4 vCPUs (AMD EPYC).", "Together these used 16 vCPU-minutes."]}}